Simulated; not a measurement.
{"film": "amorphous In–Ga–Zn oxide (In:Ga:Zn = 1:1:4)", "defect": "one added F", "series": "Added F atoms in amorphous In–Ga–Zn oxide (In:Ga:Zn = 1:1:4), from site to site", "method": "Plane-wave PAW DFT in our DFT code, at the one k-point (¼, ¼, ¼) and at the film's own fixed lattice. r²SCAN found the structures, with the middle of a smooth cutoff at 330 eV in the searches and then at 540 eV. HSE06, DD-PBE0 and HISS are single points at those structures, at 510 eV. DD-PBE0 has 1/ε∞ = 0.272 of exact exchange, by the film's calculated ε∞, and HISS is a double range-separated hybrid. An even number of electrons was relaxed without spin, and then tested for a lower magnetic state in r²SCAN, but not in the hybrids. \"HSE06, relaxed\" is no single point, but has each structure converged again in HSE06. At each charge DFT relaxed starting structures about the site. Where a first round of those gave a form of the wanted sort, with an even number of electrons, a learned potential proposed more. The lowest form of that sort was taken, which needn't be the lowest in the cell. Where hops were searched, it then settled, step by step, into any lower minimum that it reaches with its charge kept, either over less than 0.2 eV or, if that minimum is no hop away, by a way no higher than its lowest hop. The film wasn't annealed about it. Only the ion F⁻ was searched, between the film's atoms or in the place of an O that it pushes out. The first starts lay within about 3.5 Å of the chosen O, and were followed wherever they relaxed to. A formation energy has the Fermi level at the same method's conduction edge, counts F from ½F₂ at rest, and has Kumagai and Oba's correction for a charge's images. The edges are from a 2×2×2 mesh through Γ. Electrons that spread over more than a quarter of the atoms are the band's, and give no value. Atoms' charges and spins, lengths and harmonic wavenumbers are r²SCAN's, the last with all but the defect's own atoms held. A free energy adds the ideal gases, those atoms' modes and an O₂'s spin states, less the chosen O's three modes for each O of the film that those atoms include or replace, and no other change in the film's vibrations or edges. To see whether the glass itself had relaxed, each of r²SCAN's forms was undone and relaxed, which can miss a gain. A form one hop away wasn't, and may include one. It's the end of a hop that was recorded, and others may end lower. In, Ga and Zn count as bonded to O, F or N within 2.65, 2.35 and 2.5 Å, and to Cl within 0.35 more. Two anions are bonded within 2.1 Å, or 2.3 with Cl. A metal's count of O leaves out an added O₂. Its bond to O is broken or made if it passes that length by 0.15 Å on both sides. Coordinates are in Å from the middle of the defect's anions, or from the O that has most of a lone hole, as are a form's distances to the chosen site and to other forms. The film's change leaves out any atom that is added or taken out, with its bonds.", "film's_making": "The film is modelled by 6 cubic, periodic and stoichiometric cells of 156 atoms, with no surface and no hydrogen of their own. A learned potential cooled each from a melt, at 10 K/ps from 1,900 to 700 K, at no pressure. 2 more of this film's cells were dropped for beginning to crystallise. r²SCAN relaxed the cells to zero pressure, though a cube keeps a shear stress of about 1 GPa, and aged them: it put a vacancy (neutral, and +2) or a proton at each O, or a hydride beside each metal atom, relaxed, undid that and relaxed again, and kept any form that was over 0.04 eV lower with no O–O or metal–metal bond. A wider search can still find lower ones. A sputtered or ALD film isn't made so, and its structure may differ.", "known_errors": "At 30 sites of ten such defects in three compositions, r²SCAN's search was repeated with up to twice the starts and other random shakes. Of their 55 forms, 51 kept their energy within 0.05 eV. The other four differed by 0.3 to 0.5 eV (20 to 35% of r²SCAN's mean gap), two each way, so a search can miss a lower form. In cells four times as large, relaxed again in r²SCAN at the lower cutoff and with no new search, 55 formation energies moved by 0.13 eV, and 39 levels by 0.12 (root mean squares; both about 9% of that gap). Those of charged added O, of two holes and of two trapped electrons moved by up to 0.5. At the same structures, 16 r²SCAN levels differed in VASP by 0.04 eV, and 47 formation energies by 0.08 (root mean squares; 3 and 6% of that gap).", "lab_check": "No energy or level of this defect in an amorphous film was compared with a measurement, so those and their trends with composition are unchecked. In crystals, the enthalpies of making ZnF₂ and GaF₃ from their metals' oxides and F₂, with O₂ given off, were compared with measured ones, at 298 K and with r²SCAN's harmonic modes. HSE06's were 2.5% off (0.05 eV for each F; a root mean square), within our bar of 0.2 eV, r²SCAN's and DD-PBE0's 3%, and HISS's 6%. HSE06's gap of amorphous InGaZnO₄ is 21% under measured ones, and DD-PBE0's and HISS's are 8 to 9% over.", "cell": {"atoms": "In12 Ga12 Zn48 O84", "side_Å": 12.43, "film's_density_g/cm³": 5.7}, "site": "cell 2, site 110, an O that was chosen at random, apart from its cell's others, though its defect then led to a lower form of the cell", "cell's_gap_eV": {"r²SCAN": 1.13, "HSE06": 2.26, "DD-PBE0": 3.17, "HISS": 3.14, "HSE06, relaxed": 2.32}, "calculated_static_permittivity_in_the_correction": 12.2, "charges": [{"charge": "−1", "starting_structures": "45", "it_is": "a fluoride ion", "its_anions": [{"atom": "F", "its_metals_(and_how_many_O_each_has)": "Zn at 2.02 Å (4 O), Zn at 2.07 Å (4 O), In at 2.23 Å (5 O)", "Bader_charge_e": -0.8}], "from_the_chosen_site_Å": 1.84, "film's_change": {"furthest_move": "O by 1.08 Å", "move_over_0.5_Å": "1 O", "bonds_broken": "1 In–O and 1 Zn–O", "bonds_made": "2 In–O"}, "atoms_within_3.5_Å_xyz": "F 0.00 0.00 0.00; Zn 0.74 -1.64 0.91; Zn -0.98 -0.29 -1.80; In -0.75 2.02 0.58; O -2.08 1.33 -0.98; O 0.87 -1.06 -2.30; O 1.43 2.13 1.04; O -1.07 -2.53 1.00; Zn 2.56 -0.85 -1.23; O 0.95 -0.92 2.70; O -1.56 1.13 2.32; O 2.89 -0.60 0.65; Zn 2.25 0.60 2.05; O -2.57 -1.40 -1.48; Ga -2.69 -2.12 0.19; O 1.24 -3.25 -0.13", "its_own_atoms'_wavenumbers_cm⁻¹": [375, 320, 180], "formation_energy_eV": {"r²SCAN": -3.26, "HSE06": -3.16, "DD-PBE0": -3.58, "HISS": -3.68, "HSE06, relaxed": -3.18}, "of_which_the_images'_correction_in_r²SCAN_eV": 0.12, "to_add_for_a_free_energy_eV": {"against": "1 bar of F₂", "100 °C": 0.33, "250 °C": 0.45}}], "notes": ["Adding this defect and undoing it lowered the cell by 0.52 eV in r²SCAN, so the search began again from the lower cell, in which the chosen O may have moved, and all values are counted from that."], "note_on_the_runs": "A run of rough relaxations has up to four, with the time of all and the steps of the longest.", "run_times": ["rough r²SCAN relaxations of a search, in our DFT code, 34 runs (156 to 157 atoms): 54 to 993 s each on 4 vCPUs (AMD EPYC, Intel Xeon).", "relaxations with a learned potential, and not DFT, 2 runs (157 atoms): 5 to 6 s each on one shared H100.", "r²SCAN relaxation and single point, in our DFT code, 4 runs (156 to 157 atoms): 219 to 538 s each on 8 vCPUs (AMD EPYC, Intel Xeon).", "single points in HSE06, DD-PBE0, HISS, with the search for lower states, in our DFT code, 2 runs (156 to 157 atoms): 40 to 49 s each on one H100.", "HSE06 relaxation and single point, in our DFT code, 2 runs (156 to 157 atoms): 21 to 25 s each on one H100.", "r²SCAN force constants by finite differences, in our DFT code, 2 runs (156 to 157 atoms): 332 to 343 s each on 8 vCPUs (Intel Xeon).", "the molecule F₂ in each method, with its modes, in our DFT code (2 atoms): 183 s on 8 vCPUs (AMD EPYC).", "rough r²SCAN relaxations of a search, in our DFT code (156 atoms): 28 s on 8 vCPUs (AMD EPYC).", "single points in r²SCAN, HSE06, DD-PBE0, HISS, with the search for lower states, in our DFT code (156 atoms): 123 s on one H100.", "single points in HSE06, with the search for lower states, in our DFT code (156 atoms): 33 s on one H100."]}